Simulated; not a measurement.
{"formula": "K2CaYbBi2", "space_group": "P-4m2", "property": "spin–orbit splittings at the band edges", "method": {"name": "r²SCAN with spin–orbit coupling", "program": "dft", "known_error": "In our tests on 11 semiconductors with no atom heavier than tellurium, r²SCAN's split-off energies were typically 5% under the measured ones (in Carrier and Wei, arXiv:cond-mat/0403409), while its gaps are usually too narrow, and its spin splittings have had only one test against measurement (Sakano et al., arXiv:1205.3005)."}, "notes": ["The bands, and so the gap, were made self-consistent with spin–orbit coupling, with no atom moved.", "The remaining notes are on the crystal's structure and ground state.", "r²SCAN binds trivalent Yb too weakly, by about 0.6 eV for each Yb atom beyond its usual error, and divalent YbCl₂ by 0.4, in our tests against measurement.", "r²SCAN puts ytterbium's filled 4f states too high, so the real gap may be much wider than r²SCAN's.", "With spin–orbit coupling a gap in r²SCAN+rVV10 is usually too narrow, so it needn't be nearer the real one than the gap without."], "values": {"r²SCAN_gap_without_the_coupling_eV": 0.18, "r²SCAN_gap_with_the_coupling_eV": 0.0}, "structure": {"cell": {"a": 5.319, "c": 8.406}, "sites": [["K", "2g", 0, 0.5, 0.3648], ["Ca", "1a", 0, 0, 0], ["Yb", "1b", 0.5, 0.5, 0], ["Bi", "2g", 0, 0.5, 0.7898]], "relaxed_in": "r²SCAN+rVV10", "starting_structure": "a calculated one from the Open Quantum Materials Database"}, "ground_state": {"method": "r²SCAN+rVV10", "program": "dft", "energy_above_hull_meV_per_atom": 7, "magnetic_order": "none"}, "notes_on_the_results": {"notes": ["With the coupling any gap is under 0.05 eV in this functional, so there are no band edges to tell of.", "The remaining notes are on the crystal's structure and ground state.", "Spin–orbit coupling takes the ground state's density of states at the Fermi level from 0.00 to 2.48 per eV per atom."]}, "run_times": {"this_property": ["r²SCAN single point, 2 runs (6 atoms): 11 s (36 k-points) and 16 s (150 k-points) on 4 vCPUs (Intel Xeon).", "r²SCAN single point with band energies, 2 runs (6 atoms, 96 k-points): 16 s (bands at 14 k-points) and 35 s (bands at 79 k-points) on 4 vCPUs (Intel Xeon).", "r²SCAN+SOC single point with band energies (6 atoms, 64 k-points, with a search for the band edges over many further k-points): 34 s on 16 vCPUs (Intel Xeon).", "Together these used 14 vCPU-minutes."]}}